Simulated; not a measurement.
{"formula": "CsRbZn2As2", "space_group": "P-3m1", "property": "electric field gradients and quadrupole couplings", "method": {"name": "r²SCAN+rVV10", "program": "dft", "known_error": "In our tests on 74 crystals, 83 quadrupole couplings of various elements lay typically 10% from the measured ones, and within 25% four times in five, though small ones can be far off."}, "notes": ["The gradients are for atoms at rest. Vzz is the tensor's principal value of largest size. A coupling is the size of eQVzz/h, for the isotope's tabulated quadrupole moment Q (Stone, IAEA, INDC(NDS)-0833, 2021)."], "caution": "The crystal's structure or ground state is in some doubt; see the notes after the results.", "structure": {"cell": {"a": 4.22, "c": 11.251}, "sites": [["Cs", "1a", 0, 0, 0], ["Rb", "1b", 0, 0, 0.5], ["Zn", "2d", "1/3", "2/3", 0.26], ["As", "2d", "1/3", "2/3", 0.7407]], "relaxed_in": "r²SCAN+rVV10", "starting_structure": "a calculated one from the Alexandria database"}, "values": {"sites": {"Cs": {"Vzz_1e21_V_per_m2": -15.5, "asymmetry": 0.0, "isotope": "133Cs", "quadrupole_coupling_size_MHz": 1.29, "highest_NQR_line_MHz": 0.276}, "Rb": {"Vzz_1e21_V_per_m2": -5.36, "asymmetry": 0.0, "isotope": "87Rb", "quadrupole_coupling_size_MHz": 17.3, "highest_NQR_line_MHz": 8.65}, "Zn": {"Vzz_1e21_V_per_m2": 12.7, "asymmetry": 0.0, "isotope": "67Zn", "quadrupole_coupling_size_MHz": 37.6, "highest_NQR_line_MHz": 11.3}, "As": {"Vzz_1e21_V_per_m2": -6.26, "asymmetry": 0.0, "Vzz_axis": "along c", "isotope": "75As", "quadrupole_coupling_size_MHz": 47.1, "highest_NQR_line_MHz": 23.5}}}, "ground_state": {"method": "r²SCAN+rVV10", "program": "dft", "energy_above_hull_meV_per_atom": 2, "magnetic_order": "none"}, "notes_on_the_results": {"notes": ["By Löwdin's projections, As's p orbital along the axis of Vzz holds 1.59 electrons, and the two across it 1.47 each on average. These counts move charge from anions to cations, so they compare only between sites with like neighbours, and to about 0.03 electron. In our tests an imbalance of under 0.2 electron followed the gradient poorly.", "The remaining notes are on the crystal's structure and ground state.", "At its size, the gap in r²SCAN+rVV10 is typically 20 to 40% too narrow, by our tests, and can be under half the real one."]}, "run_times": {"this_property": ["r²SCAN+rVV10 single point with electric field gradients (6 atoms, 243 k-points): 24 s on 4 vCPUs (Intel Xeon).", "r²SCAN+rVV10 single point (6 atoms, 243 k-points): 26 s on 4 vCPUs (Intel Xeon).", "Together these used 3.3 vCPU-minutes."]}}